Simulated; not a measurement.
{"formula": "CaRh2Si2", "space_group": "I4/mmm", "property": "optical response and colour of a metal", "method": {"name": "r²SCAN", "program": "dft", "known_error": "In our tests on 21 metals, its reflectance near 633 nm missed the measured one by 4 percentage points in the median, but by 19 to 28 in copper, TiN and AuAl₂, and in an earlier test by 38 in VN."}, "notes": ["The spectrum is that of independent particles, without local fields or spin–orbit coupling. The free electrons' damping isn't calculated, but taken as 0.1 eV. The transitions between bands are smeared by 0.1 eV, and their lifetimes, which would smooth peaks and dips, are left out.", "A reflectance is a flat surface's at normal incidence, and the colour is that of its mirror reflection in daylight. They and ε are means over polarisations. The film is free-standing and has that mean ε, and the sunlight is AM1.5G. The sphere is far smaller than the wavelength, and a value for a range is a mean over photon energy.", "The lowest plasmon is taken as the first energy at which ε₁ rises through zero with an ε₂ under 2, or under 5 if that zero is sharp. The strongest peak of energy loss can lie far higher. Over 8 eV ε₁ often grazes zero, so the plasmon can be many eV wide, and another zero could have counted. Its energy hasn't been tested against measurement."], "structure": {"cell": {"a": 4.074, "c": 10.001}, "sites": [["Ca", "2a", 0, 0, 0], ["Rh", "4d", 0, 0.5, 0.25], ["Si", "4e", 0, 0, 0.3727]], "relaxed_in": "r²SCAN", "starting_structure": "a calculated one from the Materials Project"}, "values": {"unscreened_plasma_energy_of_free_electrons_eV": 4.61, "least_unscreened_plasma_energy_over_polarisations_eV": 4.15, "polarisation_of_plasmon_and_onset": "along c", "lowest_plasmon_eV": 15.46, "interband_onset_eV": null, "reflectance_percent": {"450 nm": 40, "550 nm": 50, "633 nm": 52, "650 nm": 54}, "permittivity_at_633_nm": {"ε1": -1.0, "ε2": 16}, "interband_ε2": {"0.5 eV": 23, "0.75 eV": 30, "1 eV": 28, "1.25 eV": 18, "1.5 eV": 21, "2 eV": 15, "3 eV": 11, "5 eV": 5.6}, "plasmonic_quality_−ε1/ε2_at_633_nm": 0.06, "colour_CIELAB": {"L*": 75, "a*": 0, "b*": 9, "C*": 9}, "sunlight_absorbed_by_an_opaque_piece_percent": 44, "daylight_through_a_10_nm_film_percent": 32, "width_of_hyperbolic_range_eV": 0.0, "absorption_of_a_small_sphere_in_water_um2_per_um3": {"400 to 700 nm": 21, "700 to 1350 nm": 5.8}, "mean_interband_ε2_from_800_to_2500_nm": 25}, "ground_state": {"method": "r²SCAN", "program": "dft", "energy_above_hull_meV_per_atom": 0, "magnetic_order": "none"}, "notes_on_the_results": {"notes": ["The free electrons' plasma energy is 4.61 eV (4.2 across c and 5.4 along c). The plasmon is given for light polarised along c, where the crystal conducts best. That polarisation's ε₁ first rises through zero at 2.49 eV, but with an ε₂ of 6.6 that is too damped to count as a plasmon. The lowest zero that is sharp, or has little loss, is the plasmon at 15.46 eV.", "Up to 8 eV, the mean ε₂ of the transitions between bands has a local peak of 35 at 0.8 eV. For light polarised along c, the ε₂ of the transitions between bands is already over 1 at 0.3 eV, the lowest energy that is looked at, so no onset is given. A clear window, in which it stays under 1 just above the plasmon, is looked for only where the plasmon lies under 5 eV.", "At 633 nm, by axis, ε is 0.14 + 20i across c and −3.3 + 6.3i along c. Depending on the polarisation, it reflects 54% across c and 49% along c, a contrast of 5 points.", "Between 0.5 and 5 eV, a small sphere of it in water absorbs with its most prominent peak at 4.69 eV, where its cross-section for each volume is 72 μm² per μm³ and ε is −1.4 + 5.0i for the polarisation that absorbs most. The sphere's plasmon needs ε₁ near −3.5 and a small ε₂.", "From 3.37 eV to 5.14 eV, ε₁ is negative for one polarisation and positive for another, and that is the widest of several such stretches. But to count as hyperbolic it has to be larger in size than ε₂ in both, and no such range is 0.05 eV wide. Within that stretch it comes nearest at 4.19 eV, where ε is −2.7 + 8.1i across c and 2.9 + 8.4i along c."]}, "run_times": {"this_property": ["r²SCAN single point with independent-particle optics (5 atoms, 864 k-points, 41 empty bands): 3.0 min on 4 vCPUs (AMD EPYC)."]}}